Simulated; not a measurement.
{"formula": "KPbPuCl6", "space_group": "P4_2nm", "property": "band gap", "method": {"name": "HSE06, without phonons or spin–orbit coupling", "program": "dft", "known_error": "We have no test on such magnets, and in our tests on four magnetic dioxides of actinides HSE06 missed the measured gap by 0.3 eV on average."}, "notes": ["The least direct gap is taken within one spin.", "Spin–orbit coupling, which is left out, splits a partly filled f shell, and may change this gap markedly.", "The remaining notes are on the crystal's structure and ground state.", "A partly filled 5f shell has several states in r²SCAN, and a calculation can end in one that is up to 0.1 eV per atom above the lowest, with another gap and another ranking of the magnetic orders.", "r²SCAN puts the filled 5f levels of plutonium too high and the empty ones too low, so the real gap may be much wider than r²SCAN's, as it was by 1.5 to 2 eV in our tests of three dioxides.", "r²SCAN+rVV10 can choose the wrong magnetic order, or give one to a crystal that really has none."], "caution": "The crystal's structure or ground state is in some doubt; see the notes after the results.", "structure": {"cell": {"a": 6.677, "c": 13.304}, "sites": [["K", "2a", 0, 0, 0], ["Pb", "2a", 0, 0, 0.3325], ["Pu", "2a", 0, 0, 0.6658], ["Cl", "4c", 0.1826, 0.1826, 0.5059], ["Cl", "4c", 0.1962, 0.1962, 0.8169], ["Cl", "4c", 0.2125, 0.2125, 0.1738]], "relaxed_in": "r²SCAN+rVV10", "starting_structure": "a calculated one from the Alexandria database"}, "values": {"band_gap_eV": 3.52, "gap_type": "indirect, but nearly direct", "valence_top_at": "Γ", "conduction_bottom_at": "A", "least_direct_gap_eV": 3.54, "least_direct_gap_at": "Γ", "band_gap_with_spin_orbit_eV": null}, "ground_state": {"method": "r²SCAN+rVV10", "program": "dft", "energy_above_hull_meV_per_atom": 84, "band_gap_eV": 1.13, "band_gap_with_spin_orbit_eV": 0.91, "magnetic_order": "ferromagnetic", "kind_of_order_is_decided_in_this_method": false}, "notes_on_the_results": {"notes": ["Both edges belong to the majority spin.", "HSE06 with spin–orbit coupling isn't set up here for magnets. The change that the coupling makes in r²SCAN+rVV10 would leave a gap of 3.30 eV, but what it does to this partly filled shell there needn't hold in HSE06.", "The remaining notes are on the crystal's structure and ground state.", "The ground state's moments on plutonium are the spins alone, without the orbital moments that spin–orbit coupling brings. The real moments on plutonium, and their order, may be quite different, or they may vanish.", "The magnetic order is undecided, since the lowest states are too close to rank with confidence."]}, "run_times": {"this_property": ["HSE06 single point with band energies (18 atoms, 18 k-points, bands at 4 k-points, spin-polarised): 7.0 min on 16 vCPUs (Intel Xeon).", "HSE06 single point with band energies (18 atoms, 18 k-points, bands at 4 k-points, spin-polarised): 4.1 min on 32 vCPUs (Intel Xeon).", "PBEsol+U single point, 2 runs (18 atoms, 8 k-points, spin-polarised): 33 to 37 s each on 4 vCPUs (Intel Xeon).", "PBEsol+U search for the lowest filling of the orbitals (18 atoms, 8 k-points, spin-polarised, light settings): 86 s on 4 vCPUs (Intel Xeon).", "Together these used 4.2 vCPU-hours."]}}